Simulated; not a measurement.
{"formula": "CaCu2", "space_group": "P6/mmm", "property": "Bader charges", "method": {"name": "r²SCAN, with Bader's analysis of the density", "program": "our DFT code", "known_error": "In our tests on over 100 crystals, our DFT code's and VASP's mean charges of an element differed by 0.01 e in the median, and by about 0.3 e at most, in perchlorates, where our DFT code's match a calculation with all the electrons."}, "notes": ["A Bader charge is not an oxidation state: in a salt it's usually smaller, and in an alloy it also counts how the atoms share the space.", "Our own script averages the atoms' charges, and gives any maximum of the density on a bond between two like atoms of a non-metal or metalloid to those atoms.", "Electrons between the atoms, as in an electride, count as an atom's unless the density has a maximum there."], "caution": "The crystal's structure or ground state is in some doubt; see the notes after the results.", "values": {"mean_charges_e": {"Ca": 1.38, "Cu": -0.69}, "mean_basin_volumes_Å3": {"Ca": 14.1, "Cu": 21.9}}, "structure": {"cell": {"a": 4.158, "c": 3.871}, "sites": [["Ca", "1a", 0, 0, 0], ["Cu", "2d", "1/3", "2/3", 0.5]], "relaxed_in": "r²SCAN", "starting_structure": "a calculated one, made by putting other elements into a structure from the Materials Project or the Crystallography Open Database and relaxing it with the learned potential PET-OMat"}, "ground_state": {"method": "r²SCAN", "program": "our DFT code", "energy_above_hull_meV_per_atom": 41, "magnetic_order": "none"}, "notes_on_the_results": {"notes": ["The remaining notes are on the crystal's structure and ground state.", "Another structure of this formula, one built by analogy with a form of EuCu₂, in space group Imma, lies 20 meV per atom below the crystal."]}, "run_times": {"this_property": ["Our DFT code, r²SCAN single point with Bader charges (3 atoms, 4,352 k-points): 16 s on 4 vCPUs (Intel Xeon)."]}}